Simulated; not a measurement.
{"formula": "GeNb2O6", "space_group": "C2/c", "property": "Seebeck coefficient against doping and temperature", "of": {"carriers": "holes"}, "method": {"name": "Boltzmann equation at a constant relaxation time, on r²SCAN's bands with spin–orbit coupling", "program": "The DFT code and BoltzTraP2 26.3.1", "known_error": "In our only tests with gaps over 1 eV in r²SCAN, on three oxides and TiCoSb, whose gaps reach 2.2 eV, it fell short of all 14 measured coefficients, typically by a third. Our checks add no k-points between the lines that a note describes, so a value can occasionally be off by several times what they show, above all where many bands cross near an edge, as in a supercell."}, "notes": ["Each mass is that of one parabolic band with as many holes and the same conductivity or Seebeck coefficient.", "The values without an axis are for grains of all orientations side by side. In so low a symmetry the axes are the conductivity's principal ones, which are found anew at each doping and temperature.", "While one sign of carrier conducts, the coefficient depends on how the relaxation time changes with energy, and not on its length. The second set of values has scattering in proportion to the density of states, which in doped crystals missed measurements by more, nearly always falling short, and sometimes had the wrong sign.", "The highest power factor is sought among the dopings of 10¹⁷ to 10²¹ per cm³ that give the coefficient the carriers' own sign, and leave the Fermi level within 0.5 eV of the gap.", "Doping only moves the Fermi level in the static crystal's bands, which is crude at 10²¹ per cm³. Phonon drag and polarons are left out, and whether the crystal can be so doped or so heated isn't calculated.", "The remaining notes are on the crystal's structure and ground state.", "The gap in r²SCAN is typically 20 to 30% too narrow, by our tests."], "caution": "The crystal's structure or ground state is in some doubt; see the notes after the results.", "values": {"net_doping_per_cm3": [1e+18, 1e+19, 1e+20, 1e+21], "seebeck_coefficient_microvolt_per_K": {"300 K": [632, 434, 238, 70], "600 K": [704, 506, 308, 120], "900 K": [743, 545, 347, 152]}, "seebeck_coefficient_with_scattering_by_density_of_states_microvolt_per_K": {"300 K": [600, 402, 205, 27], "600 K": [665, 466, 269, 80], "900 K": [712, 514, 316, 128]}, "seebeck_coefficient_by_axis_microvolt_per_K": {"best conducting": {"300 K": [628, 429, 233, 65], "600 K": [696, 498, 300, 110], "900 K": [732, 534, 336, 141]}, "second": {"300 K": [648, 450, 255, 90], "600 K": [734, 536, 339, 151], "900 K": [775, 576, 378, 179]}, "third": {"300 K": [659, 461, 262, 71], "600 K": [714, 515, 316, 120], "900 K": [757, 558, 360, 169]}}, "conductivity_over_relaxation_time_1e18_per_ohm_m_s": {"300 K": [0.016, 0.16, 1.6, 12], "600 K": [0.012, 0.12, 1.2, 9.7], "900 K": [0.0093, 0.093, 0.91, 7.7]}, "conductivity_over_relaxation_time_by_axis_1e18_per_ohm_m_s": {"best conducting": {"300 K": [0.039, 0.39, 3.8, 28], "600 K": [0.028, 0.28, 2.7, 21], "900 K": [0.02, 0.2, 1.9, 16]}, "second": {"300 K": [0.0078, 0.078, 0.78, 7.2], "600 K": [0.007, 0.07, 0.69, 6.3], "900 K": [0.0061, 0.061, 0.61, 5.5]}, "third": {"300 K": [0.0026, 0.026, 0.27, 2.6], "600 K": [0.0023, 0.023, 0.23, 1.9], "900 K": [0.0018, 0.018, 0.18, 1.5]}}, "undoped_seebeck_coefficient_microvolt_per_K": {"900 K": 145}, "undoped_seebeck_coefficient_with_scattering_by_density_of_states_microvolt_per_K": {"900 K": 512}, "undoped_seebeck_coefficient_by_axis_microvolt_per_K": {"best conducting": {"900 K": 581}, "second": {"900 K": 116}, "third": {"900 K": -911}}, "undoped_conductivity_over_relaxation_time_1e18_per_ohm_m_s": {"900 K": 2.6e-05}, "undoped_conductivity_over_relaxation_time_by_axis_1e18_per_ohm_m_s": {"best conducting": {"900 K": 4.2e-05}, "second": {"900 K": 1.8e-05}, "third": {"900 K": 1.7e-05}}, "undoped_carriers_of_each_sign_per_cm3": {"900 K": 1600000000000000.0}, "fermi_level_below_the_valence_band_top_eV": {"300 K": [-0.13, -0.07, -0.01, 0.1], "600 K": [-0.32, -0.2, -0.08, 0.07], "900 K": [-0.53, -0.35, -0.17, 0.03]}, "conductivity_mass_in_electron_masses": {"300 K": [1.7, 1.7, 1.8, 2.3], "600 K": [2.3, 2.3, 2.3, 2.9], "900 K": [3.0, 3.0, 3.1, 3.7]}, "seebeck_mass_in_electron_masses": {"300 K": [2.9, 2.9, 2.9, 2.4], "600 K": [2.6, 2.6, 2.5, 2.2], "900 K": [2.3, 2.3, 2.3, 2.1]}, "highest_power_factor_over_relaxation_time_1e10_W_per_m_K2_s": {"300 K": 10, "600 K": 17, "900 K": 19}, "doping_at_that_power_factor_per_cm3": {"300 K": 3e+20, "600 K": 4e+20, "900 K": 6e+20}, "seebeck_coefficient_at_that_power_factor_microvolt_per_K": {"300 K": 164, "600 K": 183, "900 K": 190}, "gap_of_these_bands_eV": 2.11}, "structure": {"cell": {"a": 16.8, "b": 4.887, "c": 5.552, "beta": 90.51}, "sites": [["Ge", "4e", 0, 0.1832, 0.25], ["Nb", "8f", 0.1682, 0.2432, 0.6785], ["O", "8f", 0.0685, 0.0801, 0.6006], ["O", "8f", 0.142, 0.4567, 0.9356], ["O", "8f", 0.2183, 0.0633, 0.3496]], "relaxed_in": "r²SCAN", "starting_structure": "a calculated one from the Open Quantum Materials Database"}, "ground_state": {"method": "r²SCAN", "program": "dft", "energy_above_hull_meV_per_atom": 23, "magnetic_order": "none"}, "notes_on_the_results": {"notes": ["The bands have a gap of 2.11 eV, against a gap of 2.11 eV without spin–orbit coupling.", "Within 0.3 eV of their top, the valence bands have maxima at the zone-boundary point k = (1, 0, 0) (one valley). Here k is in the reciprocal axes of the conventional cell. Valleys with a barrier of under 15 meV between them count as one. Where two bands cross, the interpolation can make the crossing look like a valley.", "The sums count the calculated bands' states within 1.2 eV of the band edges, with BoltzTraP2's limit on the Fermi function's argument (fd._FD_XMAX) set to 60. For the second set, our script finds the mean squared velocity at each energy in bins of 0.005 meV, on up to eight randomly shifted k-meshes.", "BoltzTraP2 interpolated the bands from 1,375 k-points that symmetry leaves distinct, and misses further points near the edges by about 1 meV. The crystal's lattice planes lie up to 8.4 Å apart, so each k-point near a band edge was put on a line of 16 across the zone, at right angles to those planes. As a check, the sums were repeated with lines of half as many, and with a Fourier series that is smoother from one line to the next, each time with other random shifts. That changes the given tables of Seebeck coefficients and conductivities by 2% or less, with a coefficient's size taken as at least 86 μV/K and at most 500.", "The undoped values hang on the gap, and the coefficient above all on the assumption that electrons and holes have the same relaxation time. At 900 K they hold only for a perfect crystal, since a real one's defects can outnumber so few carriers. At 300 and 600 K so few carriers cross the gap that they aren't given.", "The remaining notes are on the crystal's structure and ground state.", "Another structure of this formula, one built by analogy with a form of SnNb₂O₆, in space group Cc, lies 6 meV per atom below the crystal."]}, "run_times": {"this_property": ["r²SCAN+SOC single point with band energies, 3 runs (18 atoms, 36 k-points): from 14 s (bands at 7 k-points) to 1.7 min (bands at 195 k-points) on 16 vCPUs (Intel Xeon), summing to 2.9 min.", "r²SCAN+SOC single point with band energies, 5 runs (18 atoms, 36 k-points): from 69 s (bands at 233 k-points) to 3.5 min (bands at 232 k-points) on 16 vCPUs (Intel Xeon), summing to 11 min.", "BoltzTraP2, band interpolation and Boltzmann transport, 3 runs (18 atoms, 9 bands): from 25 s (691 irreducible k-points) to 37 s (1,375 irreducible k-points) on 4 vCPUs (AMD EPYC), summing to 94 s.", "BoltzTraP2, band interpolation and search for valleys (18 atoms, 9 bands, 219 irreducible k-points): 4 s on 4 vCPUs (AMD EPYC).", "Together these used 3.9 vCPU-hours."]}}